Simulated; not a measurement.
{"formula": "PrSn2", "space_group": "Cmmm", "property": "surface energy and work function", "of": {"face": "(0 1 0)", "termination": "Sn, with Pr at 0.82 Å beneath it as cut"}, "method": {"name": "r²SCAN on a slab", "program": "our DFT code", "known_error": "In our r²SCAN tests, work functions were 0.2 eV too low on average and up to 0.7 (37 faces of 16 crystals), and five elements' mean surface energies within 21% of measurement; compounds' are untested."}, "notes": ["The surface stress is rough: in our test on one face of a metal, it went from 0.8 to 1.9 N/m with the mesh and the thickness.", "The cut breaks 19.5 Pr–Sn (3.61 Å) and 9.8 Sn–Sn (2.99 Å) bonds per nm², for the two new faces together.", "The slab is bare and stoichiometric. A learned potential (PET-OMat) chose its cut and starting positions, from which r²SCAN relaxed it. A reconstruction may have been missed, and no other thickness was tried.", "The values leave out spin–orbit coupling.", "The remaining notes are on the crystal's structure and ground state.", "Pr is calculated as trivalent, with its 4f electrons held in the core, so their moment and levels are left out. Its PAW file is pslibrary's, regenerated with an added f projector that was set by agreement with VASP.", "The ground state's values with spin–orbit coupling are our DFT code's without it, plus the changes that VASP finds in r²SCAN, since our DFT code can't add it with our PAW files that hold 4f electrons in the core."], "structure": {"cell": {"a": 4.484, "b": 16.769, "c": 4.571}, "sites": [["Pr", "4i", 0, 0.3574, 0], ["Sn", "2a", 0, 0, 0], ["Sn", "2c", 0.5, 0, 0.5], ["Sn", "4j", 0, 0.1912, 0.5]], "relaxed_in": "r²SCAN", "starting_structure": "a calculated one from the Materials Project", "slab": {"atoms": 12, "thickness_A": 16.8, "surface_cell": {"a": 4.48, "b": 4.57, "gamma": 90.0}}}, "values": {"surface_energy_J_per_m2": 0.8, "work_function_eV": 3.46, "tensile_surface_stress_averaged_over_directions_N_per_m": -0.9, "outer_atoms_move_out_from_slab_middle_A": {"Sn": -0.55}}, "ground_state": {"method": "r²SCAN", "program": "our DFT code", "energy_above_hull_meV_per_atom": 0, "magnetic_order_without_4f_moments": "none"}, "run_times": {"this_property": ["The learned potential PET-OMat, first guess at the structure, which DFT may not use (6 atoms): 7 s on 4 vCPUs (Intel Xeon).", "The learned potential PET-OMat, screening and relaxations of candidate slabs, 3 runs (at most 112 atoms): from 46 s (1 face) to 4.0 min (14 faces) on 16 vCPUs, summing to 6.7 min.", "Our DFT code, r²SCAN relaxation in a fixed cell, 6 runs (cell with vacuum): from 9 s (12 atoms, 72 k-points, 5 steps) to 3.4 min (48 atoms, 24 k-points, 10 steps) on 16 vCPUs, summing to 8.2 min.", "Our DFT code, r²SCAN single point, 11 runs: from 22 s (6 atoms, 1,260 k-points) to 3.9 min (48 atoms, 48 k-points, cell with vacuum) on 16 vCPUs (Intel Xeon), summing to 12 min.", "Together these used 7.2 vCPU-hours.", "These runs were for 6 cuts of its faces together."]}}